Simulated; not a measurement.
{"formula": "Ca2Ag5F12", "space_group": "P-1", "property": "effective masses", "method": {"name": "r²SCAN without spin–orbit coupling or phonons, as the bare bands' conductivity masses, averaged over each edge's carriers at 300 K", "program": "The DFT code and BoltzTraP2 26.3.1"}, "notes": ["A carrier's mass is the harmonic mean over directions.", "The distance to the next band is the least at one k-point, among the states within 0.1 eV of the edge.", "A density-of-states mass is that of one band with both spins which would hold as many carriers.", "The moments are held in their order, which a real crystal may have lost at 300 K. Another order, even of nearly the same energy, can halve or double a heavy mass.", "Values are capped at 50 mₑ. A heavier mass is only rough, and the interpolation's noise can make it far too light.", "The remaining notes are on the crystal's structure and ground state.", "r²SCAN can choose the wrong magnetic order, or give one to a crystal that really has none."], "caution": "Some of these results are doubtful; see the notes after them.", "values": {"electron_mass_mₑ": 12, "electron_masses_by_direction_mₑ": {"at 4° from a": 4.5, "at 10° from [111]": 43, "at 2° from [01−1]": "over 50"}, "electron_density_of_states_mass_mₑ": 11, "effective_density_of_conduction_states_at_300_K_per_cm3": 9.3e+20, "distance_to_the_next_conduction_band_of_its_spin_eV": 0.0, "distance_to_the_conduction_bottom_of_the_other_spin_eV": 0.01, "hole_mass_mₑ": 8.4, "hole_masses_by_direction_mₑ": {"at 2° from a": 3.4, "at 10° from [01−1]": 24, "at 15° from [111]": "over 50"}, "hole_density_of_states_mass_mₑ": 5.6, "effective_density_of_valence_states_at_300_K_per_cm3": 3.3e+20, "distance_to_the_next_valence_band_of_its_spin_eV": 0.01, "distance_to_the_valence_top_of_the_other_spin_eV": 0.17}, "structure": {"cell": {"a": 6.618, "b": 6.934, "c": 7.202, "alpha": 90.57, "beta": 113.52, "gamma": 114.32}, "sites": [["Ag", "1a", 0, 0, 0], ["Ag", "2i", 0.3271, 0.9497, 0.7374], ["Ag", "2i", 0.4389, 0.4347, 0.6868], ["Ca", "2i", 0.0426, 0.6093, 0.2542], ["F", "2i", 0.0597, 0.3425, 0.4608], ["F", "2i", 0.0976, 0.1278, 0.7669], ["F", "2i", 0.1807, 0.4297, 0.1061], ["F", "2i", 0.2619, 0.8816, 0.1085], ["F", "2i", 0.3655, 0.6344, 0.8408], ["F", "2i", 0.4668, 0.7481, 0.4714]], "relaxed_in": "r²SCAN", "starting_structure": "a calculated one from the Alexandria database"}, "ground_state": {"method": "r²SCAN", "program": "dft", "energy_above_hull_meV_per_atom": 67, "magnetic_order": "ferrimagnetic", "kind_of_order_is_decided_in_this_method": false}, "notes_on_the_results": {"notes": ["Electrons: 4.50 mₑ at 4° from a, 43.2 at 10° from [111] and 1900 at 2° from [01−1], with a harmonic mean of 12.2. Their density-of-states mass, that of one band with both spins which would hold as many carriers as all their valleys do, is 11.1 mₑ. At the edge's own wavevector, the next band of its spin lies 0.05 eV higher. Among the states within 0.1 eV of the edge, that vertical distance falls to zero. The other spin's edge lies about 0.01 eV higher.", "Holes: 3.40 mₑ at 2° from a, 23.9 at 10° from [01−1] and 52 at 15° from [111], with a harmonic mean of 8.44. Their density-of-states mass, that of one band with both spins which would hold as many carriers as all their valleys do, is 5.58 mₑ. At the edge's own wavevector, the next band of its spin lies 0.06 eV lower. Among the states within 0.1 eV of the edge, that vertical distance falls to about 0.01 eV. The other spin's edge lies about 0.17 eV lower.", "The gap of these bands, 0.47 eV, is well under HSE06's, 1.72, so their edges may be other states than the real ones, or have other shapes.", "The magnetic cell is twice as large as the crystal's primitive cell. That folds the bands, so the next band can be the same one, brought from another wavevector.", "The remaining notes are on the crystal's structure and ground state.", "The crystal's relaxation began in space group C2/m with 19 atoms in the primitive cell, and didn't keep that symmetry.", "Against the structure on which the magnetic orders were first compared, the lowest one's relaxation strains the crystal by up to 9.3% and shifts atoms by up to 1.44 Å.", "Without a U, the gap in r²SCAN of a compound with moments on an open d shell can be several times too narrow."], "on_the_method": {"known_error": "We have no test on magnets or on bands as narrow as its electrons' and holes', whose masses depend strongly on the functional, and whose real carriers often hop as small polarons."}}, "run_times": {"this_property": ["r²SCAN single point with band energies, 7 runs (38 atoms, 192 k-points, spin-polarised): from 2.5 min (bands at 51 k-points) to 4.7 min (bands at 149 k-points) on 16 vCPUs (AMD EPYC), summing to 27 min.", "BoltzTraP2, band interpolation and Boltzmann transport (38 atoms, 14 bands, 309 irreducible k-points): 4 s on 4 vCPUs (Intel Xeon).", "Together these used 7.3 vCPU-hours."]}}